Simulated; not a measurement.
{"material": "amorphous SiO₂/largely crystalline HfO₂ with an oxide layer of 75% Ga and 25% Eu", "family": "dipole layers between amorphous silica and largely crystalline hafnia", "design": {"dopant": "Eu", "codopant": "Ga", "share": 75}, "added_cations_1e14_per_cm2": {"Eu": 1.81, "Ga": 5.44}, "method": "Learned potentials made this structure. NEP89 quenched the two films, and PET-MAD relaxed them, and then, with every mass set to 25 u, melted the middle of the stack at 5000 K, held it at 3200 K for 4.5 ps, cooled it to 1400 K in 9 ps and then to 100 K, and relaxed it. r²SCAN in VASP at 420 eV (PAW, Γ point, dipole correction) then relaxed it for up to 12 steps, towards 0.12 eV/Å. Atoms tagged 0 stayed where the potentials put them, and those tagged 2 moved as one body. A threshold shift is the vacuum step of a blank, which is the same stack with a layer of HfO₂, less this stack's. The learned potential is poor for open 4f shells, so it melted Y in place of Eu, and only the DFT relaxation tells the two apart. There Eu is trivalent, with its 4f electrons held in the core, so their levels are left out of the gap. Our DFT code has no PAW file of Eu, Gd or Yb with 4f in the core, so VASP calculated these cells. The undoped ones are our DFT code's.", "check_against_measurements": "This method missed its check: for six elements, differences between mean shifts were 0.32 V off, where 0.25 was allowed and predicting no change gives 0.44. That supports a large change's direction, and not its size. The other quantities are unchecked. No measured shift was compared for Eu. No measured shift was compared for Ga.", "limits": "There is no silicon channel, gate metal or fixed charge, and the layer was put at the interface by hand. The potentials have no explicit long-range electrostatics. PET-MAD's energies favour large dipoles more than r²SCAN's do, so it probably exaggerates differences between layers. The slab's free faces can set its gap. The melt's height is fixed by an assumed volume for each oxide, which the added thickness mostly repeats.", "note": "This is one small glass. Its step scatters from glass to glass by 0.6 to 1.2 V, depending on the layer, so only the mean of many is a prediction. A state's shares are of its weight inside VASP's PAW spheres, and another division would give other shares.", "zero_of_the_shifts": "The blank only adds HfO₂ to HfO₂, which should shift nothing, yet its vacuum step lies 0.26 ± 0.05 V from that of the stack with no layer, for an unknown cause. So the zero of these shifts is unsure by about that much, and those from the blank were mostly more negative than the measured ones. This layer's mean shift is negative from the blank and positive from the stack with no layer, so the calculation doesn't show which way it moves a threshold.", "threshold_shift_of_all_cells_V": {"mean": -0.096, "standard_error": 0.076, "cells": 128, "mean_from_the_stack_with_no_layer": 0.169}, "r2SCAN": {"vacuum_step_hafnia_less_silica_eV": -2.136, "slab_gap_eV": 3.713, "highest_filled_state_shares": {"O": 0.91, "Si": 0.01, "Hf": 0.0, "Eu": 0.09, "Ga": 0.0}, "lowest_empty_state_shares": {"O": 0.34, "Si": 0.01, "Hf": 0.39, "Eu": 0.02, "Ga": 0.23}, "threshold_shift_V": 0.846, "largest_force_left_eV_per_angstrom": 0.061, "dopants": {"Eu": {"effective_coordination_number": 4.76, "oxygen_bond_angstrom": 2.287, "share_of_its_oxygens_on_Si": 0.82, "share_of_its_oxygens_on_Hf": 0.09}, "Ga": {"effective_coordination_number": 4.11, "oxygen_bond_angstrom": 1.875, "share_of_its_oxygens_on_Si": 0.52, "share_of_its_oxygens_on_Hf": 0.57}}, "Si_O_Si_bridges": 40, "oxygens_on_one_Si": 16, "O_O_bonds": 0}, "structure_from_the_learned_potentials": {"cell_angstrom": [10.5, 10.5, 29.0], "elements": "O Si O Si O O O Si Si Si Si O O O O O O O Si O O O O O O O O Si Si O O O Si Si Si Si O O O O O Si O Si Si O O Si O O O Si Si Si O O Si O O O O O O O O O O Si Si O O Si O O O Hf Hf O O O O Hf Hf O O Hf O O O Hf Hf O Hf O O O O O O Hf Hf Hf O Hf Hf O O O O O O O O O Hf Hf Hf O O O O Hf Hf O O O Hf O O Hf O Hf Hf O Hf O O O O Hf O O O O Eu O Ga O O Ga O Ga Ga O O Ga Ga O O O O O O Eu", "tags": "00011100100010000111001100100010110000110000111000011111110011111011111012211122112222122111112111222211121111111112222122222211112121212212222211111111111111111111", "positions_angstrom": [[5.39, 8.342, 5.908], [2.246, 3.444, 5.992], [2.34, 6.485, 7.976], [2.074, 8.683, 11.651], [9.08, 5.244, 10.742], [5.005, 9.076, 14.637], [1.194, 2.421, 5.274], [0.856, 8.887, 6.49], [7.695, 4.644, 10.171], [4.861, 2.137, 6.606], [2.404, 6.354, 6.347], [0.125, 1.775, 7.599], [9.183, 0.001, 10.7], [1.341, 10.381, 6.053], [5.27, 7.155, 8.223], [6.27, 3.005, 6.618], [5.158, 4.375, 8.466], [3.099, 3.768, 10.057], [1.899, 1.18, 11.224], [5.389, 7.039, 12.931], [3.773, 2.955, 5.699], [7.704, 4.504, 8.502], [5.211, 1.87, 14.561], [3.897, 5.883, 11.174], [3.962, 6.274, 5.978], [1.108, 8.76, 8.088], [2.402, 7.927, 10.257], [6.443, 4.4, 7.471], [5.823, 9.786, 6.521], [7.312, 9.922, 5.933], [6.899, 0.727, 9.791], [1.628, 7.661, 5.752], [5.322, 6.593, 11.349], [6.586, 1.856, 10.877], [0.986, 2.712, 8.579], [5.941, 8.342, 9.079], [6.418, 5.698, 6.479], [5.719, 9.681, 8.15], [3.302, 1.34, 11.976], [1.022, 7.849, 12.556], [4.353, 1.982, 8.157], [0.433, 1.247, 6.096], [5.031, 0.62, 6.048], [8.786, 10.09, 6.485], [10.221, 0.426, 14.96], [5.306, 7.995, 10.53], [3.429, 8.83, 12.546], [1.553, 7.498, 8.989], [9.752, 8.802, 6.222], [9.444, 0.815, 5.633], [1.853, 4.984, 5.656], [2.82, 4.702, 11.391], [0.082, 5.254, 10.14], [4.301, 8.027, 13.656], [1.49, 10.111, 11.231], [2.949, 4.148, 12.884], [8.165, 4.058, 15.287], [5.261, 2.654, 10.538], [0.121, 3.906, 9.226], [8.699, 10.322, 8.101], [7.504, 8.589, 9.519], [6.508, 5.566, 10.826], [3.288, 6.158, 17.55], [0.217, 6.665, 9.38], [1.586, 1.703, 9.706], [2.088, 3.343, 7.591], [1.27, 5.17, 11.219], [8.122, 10.124, 9.58], [4.392, 3.183, 9.279], [7.75, 3.079, 10.767], [6.902, 1.246, 12.334], [5.295, 6.881, 6.621], [6.05, 7.667, 20.074], [7.762, 0.563, 23.722], [7.434, 9.313, 21.908], [4.564, 5.725, 19.574], [7.886, 0.074, 17.515], [3.662, 3.986, 19.485], [10.203, 0.568, 23.671], [4.906, 9.319, 21.712], [0.938, 9.323, 18.07], [2.277, 0.376, 17.839], [1.072, 4.063, 22.197], [2.511, 4.062, 23.724], [4.952, 7.567, 23.67], [8.908, 5.813, 23.297], [0.729, 4.077, 20.109], [7.762, 4.063, 23.726], [2.185, 2.313, 21.909], [10.272, 2.293, 19.633], [7.375, 7.507, 18.542], [8.795, 8.862, 17.862], [7.253, 4.21, 18.152], [5.959, 0.573, 20.062], [2.512, 0.562, 23.723], [8.954, 5.433, 15.07], [9.466, 0.495, 16.388], [0.785, 0.513, 20.091], [7.434, 2.314, 21.91], [3.657, 5.812, 23.298], [3.658, 9.311, 23.297], [6.322, 4.064, 22.199], [3.525, 7.45, 19.851], [9.944, 5.682, 19.616], [10.046, 9.302, 19.569], [2.184, 9.313, 21.909], [3.652, 3.878, 15.617], [3.541, 0.856, 19.267], [0.91, 2.045, 17.914], [3.356, 0.783, 16.196], [0.572, 6.188, 18.075], [6.211, 4.043, 20.001], [8.877, 0.737, 19.15], [0.946, 6.99, 15.711], [4.833, 2.378, 19.615], [1.071, 0.563, 22.198], [8.908, 2.313, 23.299], [10.203, 4.068, 23.668], [10.157, 2.32, 21.713], [0.833, 7.652, 20.086], [7.763, 7.563, 23.723], [1.072, 7.563, 22.195], [8.907, 9.313, 23.298], [2.512, 7.561, 23.721], [10.156, 9.322, 21.712], [10.156, 5.822, 21.712], [4.841, 9.378, 19.532], [9.02, 0.518, 13.858], [6.06, 5.878, 18.189], [2.107, 7.616, 18.446], [2.184, 5.812, 21.909], [2.658, 5.573, 15.805], [6.322, 7.563, 22.197], [5.813, 2.63, 17.754], [6.321, 0.562, 22.197], [8.566, 5.886, 17.818], [7.435, 5.812, 21.911], [10.203, 7.568, 23.668], [6.786, 0.436, 15.795], [3.657, 2.312, 23.299], [4.907, 2.319, 21.715], [4.952, 4.067, 23.67], [4.953, 0.564, 23.669], [4.906, 5.822, 21.714], [9.304, 1.645, 11.99], [0.658, 1.813, 14.979], [10.118, 5.881, 16.434], [0.887, 1.988, 12.237], [8.873, 3.305, 16.627], [1.241, 8.072, 14.308], [8.065, 3.03, 14.059], [0.205, 2.845, 16.42], [4.924, 0.151, 15.467], [8.796, 7.468, 19.939], [3.456, 9.157, 17.996], [7.176, 1.366, 14.167], [5.227, 3.092, 15.989], [6.286, 9.252, 18.048], [6.681, 4.283, 15.972], [3.167, 7.163, 14.521], [0.804, 9.756, 14.791], [0.941, 4.475, 16.056], [8.854, 3.828, 19.34], [2.766, 2.281, 13.814]]}, "structure_after_r2SCAN": {"cell_angstrom": [10.5, 10.5, 29.0], "elements": "O Si O Si O O O Si Si Si Si O O O O O O O Si O O O O O O O O Si Si O O O Si Si Si Si O O O O O Si O Si Si O O Si O O O Si Si Si O O Si O O O O O O O O O O Si Si O O Si O O O Hf Hf O O O O Hf Hf O O Hf O O O Hf Hf O Hf O O O O O O Hf Hf Hf O Hf Hf O O O O O O O O O Hf Hf Hf O O O O Hf Hf O O O Hf O O Hf O Hf Hf O Hf O O O O Hf O O O O Eu O Ga O O Ga O Ga Ga O O Ga Ga O O O O O O Eu", "tags": "00011100100010000111001100100010110000110000111000011111110011111011111012211122112222122111112111222211121111111112222122222211112121212212222211111111111111111111", "positions_angstrom": [[5.39, 8.342, 5.908], [2.246, 3.444, 5.992], [2.34, 6.485, 7.976], [2.114, 8.667, 11.633], [9.089, 5.217, 10.756], [5.052, 9.041, 14.635], [1.194, 2.421, 5.274], [0.856, 8.887, 6.49], [7.705, 4.628, 10.167], [4.861, 2.137, 6.606], [2.404, 6.354, 6.347], [0.125, 1.775, 7.599], [9.193, -0.0, 10.699], [1.341, 10.381, 6.053], [5.27, 7.155, 8.223], [6.27, 3.005, 6.618], [5.158, 4.375, 8.466], [3.116, 3.762, 10.088], [1.971, 1.163, 11.181], [5.462, 7.035, 12.912], [3.773, 2.955, 5.699], [7.704, 4.504, 8.502], [5.284, 1.779, 14.551], [3.909, 5.882, 11.217], [3.962, 6.274, 5.978], [1.108, 8.76, 8.088], [2.437, 7.925, 10.235], [6.443, 4.4, 7.471], [5.823, 9.786, 6.521], [7.312, 9.922, 5.933], [6.908, 0.718, 9.778], [1.628, 7.661, 5.752], [5.345, 6.584, 11.334], [6.592, 1.835, 10.874], [0.986, 2.712, 8.579], [5.941, 8.342, 9.079], [6.418, 5.698, 6.479], [5.719, 9.681, 8.15], [3.393, 1.316, 11.899], [1.06, 7.815, 12.515], [4.353, 1.982, 8.157], [0.433, 1.247, 6.096], [5.031, 0.62, 6.048], [8.786, 10.09, 6.485], [10.228, 0.329, 14.942], [5.302, 7.993, 10.528], [3.462, 8.814, 12.545], [1.553, 7.498, 8.989], [9.752, 8.802, 6.222], [9.444, 0.815, 5.633], [1.853, 4.984, 5.656], [2.831, 4.699, 11.419], [0.09, 5.247, 10.156], [4.361, 8.004, 13.632], [1.535, 10.103, 11.234], [2.958, 4.173, 12.934], [8.263, 3.986, 15.202], [5.285, 2.658, 10.524], [0.121, 3.906, 9.226], [8.699, 10.322, 8.101], [7.504, 8.583, 9.522], [6.519, 5.556, 10.807], [3.409, 6.078, 17.422], [0.226, 6.664, 9.408], [1.603, 1.695, 9.685], [2.088, 3.343, 7.591], [1.274, 5.141, 11.237], [8.13, 10.115, 9.578], [4.398, 3.181, 9.28], [7.75, 3.068, 10.766], [6.884, 1.204, 12.32], [5.295, 6.881, 6.621], [6.22, 7.561, 19.991], [7.947, 0.463, 23.61], [7.618, 9.213, 21.796], [4.738, 5.631, 19.487], [7.948, 0.022, 17.536], [3.859, 3.888, 19.385], [10.387, 0.468, 23.559], [5.09, 9.22, 21.6], [1.062, 9.2, 17.985], [2.367, 0.285, 17.901], [1.256, 3.963, 22.085], [2.696, 3.962, 23.612], [5.137, 7.468, 23.558], [9.092, 5.713, 23.185], [0.889, 3.978, 20.018], [7.946, 3.963, 23.614], [2.369, 2.213, 21.798], [10.418, 2.2, 19.544], [7.528, 7.41, 18.463], [8.893, 8.82, 17.845], [7.412, 4.116, 18.06], [6.174, 0.469, 19.942], [2.697, 0.462, 23.611], [9.075, 5.342, 14.965], [9.499, 0.446, 16.384], [0.998, 0.415, 19.964], [7.619, 2.214, 21.798], [3.841, 5.712, 23.186], [3.842, 9.212, 23.185], [6.506, 3.965, 22.087], [3.693, 7.328, 19.751], [10.11, 5.57, 19.526], [10.196, 9.188, 19.47], [2.369, 9.213, 21.797], [3.768, 3.817, 15.593], [3.737, 0.754, 19.243], [1.027, 1.951, 17.832], [3.413, 0.73, 16.244], [0.722, 6.083, 18.008], [6.397, 3.93, 19.917], [9.05, 0.656, 19.12], [1.053, 6.906, 15.669], [5.013, 2.284, 19.528], [1.255, 0.463, 22.086], [9.092, 2.214, 23.187], [10.387, 3.968, 23.556], [10.341, 2.22, 21.601], [1.007, 7.559, 19.999], [7.947, 7.463, 23.611], [1.256, 7.463, 22.083], [9.092, 9.213, 23.186], [2.696, 7.462, 23.61], [10.34, 9.222, 21.6], [10.34, 5.722, 21.6], [4.993, 9.285, 19.446], [9.02, 0.407, 13.844], [6.22, 5.776, 18.115], [2.263, 7.506, 18.357], [2.369, 5.712, 21.797], [2.75, 5.483, 15.691], [6.506, 7.463, 22.086], [5.998, 2.526, 17.684], [6.506, 0.463, 22.085], [8.711, 5.798, 17.723], [7.619, 5.712, 21.799], [10.388, 7.468, 23.556], [6.854, 0.355, 15.82], [3.842, 2.212, 23.187], [5.091, 2.219, 21.603], [5.136, 3.967, 23.558], [5.137, 0.465, 23.558], [5.09, 5.722, 21.602], [9.368, 1.681, 11.997], [0.657, 1.717, 14.892], [10.231, 5.784, 16.35], [0.999, 1.989, 12.218], [8.959, 3.246, 16.563], [1.318, 8.003, 14.268], [8.138, 2.925, 14.007], [0.286, 2.75, 16.351], [4.983, 0.093, 15.515], [8.965, 7.349, 19.841], [3.567, 9.086, 17.977], [7.214, 1.254, 14.142], [5.345, 3.037, 15.944], [6.392, 9.126, 17.969], [6.793, 4.234, 15.908], [3.236, 7.11, 14.465], [0.806, 9.659, 14.783], [1.053, 4.37, 15.974], [9.029, 3.736, 19.228], [2.818, 2.21, 13.804]]}, "run_times": ["melt and quench of 2 cells with the learned potential PET-MAD, 64 runs (164 atoms): 3,142 to 5,667 s each on 4 vCPUs (AMD EPYC).", "r²SCAN relaxation in VASP, 128 runs (164 atoms): 1,102 to 7,473 s each on 16 vCPUs (AMD EPYC, Intel Xeon).", "HSE06 single point in VASP, 4 runs (164 atoms): 1,458 to 1,995 s each on 16 vCPUs (AMD EPYC, Intel Xeon)."]}